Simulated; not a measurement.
{"material": "RuO₂ on SiGe(001)", "family": "metallic compounds on silicon and germanium", "design": {"semiconductor": "SiGe", "face": "(001)", "contact": "RuO2"}, "name": "RuO₂ on SiGe(001)", "semiconductor": "SiGe", "semiconductor_face": "(001)", "contact": "RuO2", "contact_structure": "rutile type", "contact_space_group": "P4_2/mnm", "spin": "none, so any magnetic order is left out", "terminating_element": null, "segregated_element": null, "method": "Periodic cells of alternating semiconductor and contact, each with two interfaces and its own orientation of the contact, which takes the strain. The learned potential PET-MAD chose each cell's endings and arrangement. Our DFT code then relaxed all but the semiconductor's middle in r²SCAN (PAW, 480 eV). A barrier joins r²SCAN's Fermi level to the bulk's HSE06 band edges through the electrostatic potential in that middle, with spin–orbit coupling in the valence edge. It and the interface energy are means of the cell's two interfaces. The interface energy is against the bulk semiconductor and the strained contact, whose strain energy is the learned potential's, at the chemical potentials given, which are in the middle of any range that is left free, and against the pure element for any added atoms. That with no reservoir has each cell at the potentials that favour it least, of those that the two crystals allow. A relaxation has settled once its forces are under 0.12 eV/Å and the next step promises under 0.03 eV, or once they are under 0.35 eV/Å and two steps have gained under 0.03 eV.", "check_against_measurements": {"summary": "This method failed its comparison with measurements on such contacts. Against published barriers of 12 compound contacts on Si and Ge, half of them sputtered nitrides and most with one reading, it was 0.30 eV off (root mean square). The difference between two contacts was 0.36 eV off, which is worse than the 0.26 eV of predicting none, and had the right sign in only 7 of 18 pairs that differ by 0.2 eV or more. Three of the nitrides, including the worst miss, had an amorphous layer at the interface, which the calculation lacks, but it fails without them too. SiGe and interface energies are unchecked. So these values are this method's, and aren't known to be a real contact's.", "properties": {}}, "notes": ["every interface is clean and at 0 K; the search lets the outer 3 to 4 Å of each crystal mix, which for a reactive metal can take up most or all of the contact, as that may be only 11 Å thick", "the search is short and can miss the lowest arrangement, and the barriers have no image lowering or band bending", "the k-mesh is shifted to leave out the zone's centre, so states at a band's very edge aren't sampled; a negative barrier means that the Fermi level lies in the band, and its size is rough", "VASP supplied the band edges' small steps from the k-mesh to the true extrema, and the spin–orbit shift", "SiGe is an ordered crystal, which stands for the alloy with equal parts"], "caution": "Some of these results are doubtful; see the notes after them.", "electron_barrier_eV": 0.73, "hole_barrier_eV": 0.3, "hse06_band_gap_eV": 1.03, "interface_energy_J_per_m2": -3.57, "interface_energy_with_no_reservoir_J_per_m2": -2.2, "values_are": "means over the cells", "cells_without_a_result": 0, "barrier_standard_error_eV": 0.08, "barrier_standard_error_is": "from the difference between a cell's two interfaces", "chemical_potentials_against_the_elements_eV": {"Si": 0.01, "Ge": 0.01, "Ru": -1.78, "O": -0.88}, "cells": [{"contact_face": "(100)", "contact_strains_percent": [-2.1, -5.9], "area_angstrom2": 76.9, "formula": "Ge45O87Ru36Si51", "electron_barrier_eV": 0.84, "hole_barrier_eV": 0.2, "interface_energy_J_per_m2": -3.74, "rough_electron_barriers_at_the_semiconductors_upper_and_lower_faces_from_the_field_in_its_middle_eV": [0.76, 0.92], "k_mesh": [4, 4, 1], "largest_force_eV_per_angstrom": 0.103, "relaxation_settled": true, "thickest_mixed_layer_angstrom": 4.0, "contact_atoms": 123, "contact_atoms_over_3.6_angstrom_from_the_semiconductors": 71, "structure_from_the_learned_potential": {"lattice_angstrom": [[3.921, 7.841, 0.0], [-7.841, 3.921, 0.0], [-1.229, -2.359, 42.572]], "species": ["O", "O", "O", "O", "O", "O", "O", "O", "O", "O", "O", "O", "Ru", "Ru", "Ru", "Ru", "Ru", "Ru", "O", "O", "O", "O", "O", "O", "O", "O", "O", "Si", "Si", "Si", "Si", "O", "Si", "O", "O", "O", "Ge", "Ge", "Ge", "Ge", "Ge", "O", "Si", "Si", "Si", "Si", "Si", "Ge", "Ge", "Ge", "Ge", "Ge", "Si", "Si", "Si", "Si", "Si", "Ge", "Ge", "Ge", "Ge", "Ge", "Si", "Si", "Si", "Si", "Si", "Ge", "Ge", "Ge", "Ge", "Ge", "Si", "Si", "Si", "Si", "Si", "Ge", "Ge", "Ge", "Ge", "Ge", "Si", "Si", "Si", "Si", "Si", "Ge", "Ge", "Ge", "Ge", "Ge", "Si", "Si", "Si", "Si", "Si", "Ge", "Ge", "Ge", "Ge", "Ge", "Si", "Si", "Si", "Si", "Si", "Ge", "Ge", "Ge", "Ge", "Ge", "Si", "Si", "Si", "Si", "Si", "Ge", "O", "Ge", "Ge", "Ge", "Ge", "O", "Si", "Si", "Si", "O", "Si", "O", "Si", "O", "O", "O", "O", "O", "O", "O", "O", "O", "Si", "Ru", "Ru", "Ru", "Ru", "Ru", "Ru", "O", "O", "O", "O", "O", "O", "O", "O", "O", "O", "O", "O", "Ru", "Ru", "Ru", "Ru", "Ru", "Ru", "O", "O", "O", "O", "O", "O", "O", "O", "O", "O", "O", "O", "Ru", "Ru", "Ru", "Ru", "Ru", "Ru", "O", "O", "O", "O", "O", "O", "O", "O", "O", "O", "O", "O", "Ru", "Ru", "Ru", "Ru", "Ru", "Ru", "O", "O", "O", "O", "O", "O", "O", "O", "O", "O", "O", "O", "Ru", "Ru", "Ru", "Ru", "Ru", "Ru"], "cartesian_positions_angstrom": [[-3.851, 8.057, -16.368], [-0.6, 1.524, -16.187], [1.312, 5.371, -16.23], [-5.863, 4.172, -16.353], [-3.211, 2.797, -16.243], [-1.294, 6.789, -16.145], [-4.238, 10.634, -15.753], [-1.58, 9.483, -15.705], [-1.017, 4.113, -15.605], [-3.548, 5.49, -15.68], [-6.122, 6.687, -15.679], [0.958, 7.999, -15.534], [-3.296, 9.188, -14.898], [-0.016, 2.665, -14.798], [-2.793, 3.964, -14.814], [-5.239, 5.166, -14.862], [1.915, 6.468, -14.795], [-0.852, 7.96, -14.745], [-7.029, 5.008, -13.699], [0.178, 6.612, -13.642], [-4.938, 8.784, -13.696], [-1.751, 2.539, -13.625], [-2.596, 7.804, -13.485], [-4.116, 4.257, -13.262], [-2.895, 10.308, -13.24], [0.409, 3.774, -13.19], [2.449, 7.554, -13.047], [-3.731, 11.622, -12.872], [-3.839, 8.37, -12.531], [-0.852, 3.206, -12.396], [0.932, 7.171, -12.294], [0.206, 8.549, -11.837], [-3.592, 4.056, -11.724], [-1.936, 4.204, -11.671], [-4.429, 7.151, -11.633], [-7.566, 3.931, -11.197], [0.637, 5.416, -10.686], [-3.869, 1.97, -10.529], [-3.776, 9.823, -10.496], [-0.059, 1.875, -10.491], [-4.1, 5.906, -10.374], [-0.807, 6.337, -9.977], [-1.872, 9.765, -9.078], [-2.072, 6.026, -9.043], [-1.972, 1.887, -9.039], [-6.002, 5.908, -9.014], [2.189, 5.856, -8.97], [-1.969, 3.943, -7.736], [-5.875, 3.903, -7.68], [1.971, 7.817, -7.607], [-5.868, 7.842, -7.585], [-1.994, 7.887, -7.578], [-0.005, 7.836, -6.241], [-3.904, 3.925, -6.281], [-3.931, 7.841, -6.203], [0.023, -0.005, -6.246], [-0.036, 3.933, -6.271], [-3.921, 1.96, -4.852], [-3.921, 5.881, -4.852], [-3.921, 9.802, -4.852], [0.0, 1.96, -4.852], [0.0, 5.881, -4.852], [1.96, 5.881, -3.465], [-1.96, 1.96, -3.465], [-1.96, 5.881, -3.465], [-1.96, 9.802, -3.465], [-5.881, 5.881, -3.465], [1.96, 7.841, -2.079], [-1.96, 3.921, -2.079], [-1.96, 7.841, -2.079], [-5.881, 3.921, -2.079], [1.96, 3.921, -2.079], [-3.921, 7.841, -0.693], [0.0, 0.0, -0.693], [0.0, 3.921, -0.693], [0.0, 7.841, -0.693], [-3.921, 3.921, -0.693], [-3.921, 9.802, 0.693], [0.0, 1.96, 0.693], [0.0, 5.881, 0.693], [-3.921, 1.96, 0.693], [-3.921, 5.881, 0.693], [-1.96, 5.881, 2.079], [-1.96, 9.802, 2.079], [-5.881, 5.881, 2.079], [1.96, 5.881, 2.079], [-1.96, 1.96, 2.079], [-1.96, 7.841, 3.465], [-5.881, 3.921, 3.465], [1.96, 3.921, 3.465], [1.96, 7.841, 3.465], [-1.96, 3.921, 3.465], [0.0, 3.921, 4.852], [0.0, 7.841, 4.852], [-3.921, 3.921, 4.852], [-3.921, 7.841, 4.852], [0.0, 0.0, 4.852], [-0.01, 5.874, 6.239], [-3.917, 1.966, 6.22], [-3.912, 5.89, 6.246], [-3.935, 9.798, 6.248], [0.012, 1.952, 6.266], [-1.948, 9.806, 7.605], [-1.984, 1.937, 7.634], [-1.958, 5.902, 7.649], [1.931, 5.833, 7.643], [-5.848, 5.898, 7.667], [-1.897, 3.918, 9.004], [-5.819, 3.908, 9.006], [1.858, 7.79, 9.004], [-1.94, 7.884, 9.019], [1.948, 3.916, 9.113], [-0.039, 0.17, 10.234], [-3.816, 3.745, 10.413], [-3.87, 8.036, 10.428], [-0.034, 3.861, 10.526], [-0.068, 7.777, 10.527], [-3.726, 10.076, 11.625], [-3.657, 6.995, 11.662], [-0.46, 1.877, 11.788], [-0.337, 5.786, 11.897], [-3.762, 1.883, 11.913], [-4.241, 5.382, 12.104], [2.914, 6.272, 12.995], [-6.394, 5.386, 13.083], [-1.89, 10.195, 13.143], [1.398, 6.105, 13.459], [-3.387, 5.146, 13.731], [-1.738, 5.326, 13.871], [-6.064, 3.897, 13.934], [-2.469, 1.368, 13.986], [0.92, 7.611, 14.1], [-1.074, 3.909, 14.198], [-6.343, 6.502, 14.274], [-1.955, 9.059, 14.206], [-1.024, 1.214, 14.77], [1.393, 5.188, 14.886], [-4.28, 7.88, 14.946], [-3.289, 2.421, 14.96], [-1.491, 6.466, 15.003], [-5.755, 7.412, 15.594], [-6.997, 5.212, 15.814], [-4.234, 4.222, 15.642], [-4.606, 9.688, 15.912], [-1.546, 2.911, 15.876], [-2.412, 8.123, 15.869], [0.328, 6.756, 15.966], [-5.187, 5.894, 16.426], [0.468, 3.166, 16.474], [-2.52, 4.433, 16.597], [2.114, 7.093, 16.742], [-0.636, 8.299, 16.659], [-2.941, 9.797, 16.738], [-5.405, 8.318, 17.082], [-4.718, 3.3, 17.27], [-7.371, 4.363, 17.505], [-2.909, 7.041, 17.376], [-2.154, 1.829, 17.388], [-0.214, 5.658, 17.405], [-2.014, 5.479, 18.171], [-0.073, 9.513, 18.14], [-4.585, 6.84, 18.324], [-2.426, 10.761, 18.328], [0.747, 4.206, 18.28], [2.627, 8.157, 18.309], [-3.726, 5.292, 19.109], [-1.725, 9.125, 19.117], [-6.303, 6.577, 19.192], [-4.238, 10.567, 19.158], [-1.049, 3.993, 19.014], [0.806, 7.979, 19.013], [-1.452, 6.51, 19.706], [-3.398, 2.689, 19.673], [-3.994, 7.902, 19.854], [-5.899, 3.983, 19.911], [1.246, 5.382, 19.744], [-0.768, 1.425, 19.815], [-2.202, 8.044, 20.665], [-4.133, 4.183, 20.684], [-4.873, 9.455, 20.652], [-6.864, 5.501, 20.7], [0.274, 6.888, 20.548], [-1.674, 2.985, 20.566], [-2.384, 4.535, 21.499], [-0.465, 8.396, 21.502], [-5.096, 5.661, 21.554], [-3.125, 9.572, 21.527], [0.058, 3.142, 21.447], [2.029, 7.095, 21.42], [-2.757, 7.003, 22.228], [-4.693, 3.063, 22.214], [-5.501, 8.325, 22.154], [-7.458, 4.404, 22.192], [-0.147, 5.837, 22.119], [-2.136, 1.934, 22.123], [-1.808, 5.507, 23.064], [0.135, 9.377, 23.047], [-4.552, 6.834, 23.025], [-2.577, 10.738, 23.006], [0.563, 4.239, 22.998], [2.516, 8.194, 23.019], [-3.585, 5.347, 23.88], [-1.651, 9.236, 23.855], [-6.334, 6.644, 23.84], [-4.37, 10.612, 23.841], [-1.11, 3.939, 23.97], [0.869, 7.802, 23.966], [-1.348, 6.593, 24.616], [-3.35, 2.618, 24.568], [-3.985, 8.0, 24.487], [-5.907, 4.029, 24.472], [1.153, 5.236, 24.546], [-0.801, 1.399, 24.595], [-2.23, 8.177, 25.371], [-4.164, 4.22, 25.37], [-4.941, 9.473, 25.361], [-6.842, 5.491, 25.379], [0.37, 6.727, 25.517], [-1.668, 2.901, 25.505]]}, "structure_relaxed_in_r2scan": {"lattice_angstrom": [[3.921, 7.841, 0.0], [-7.841, 3.921, 0.0], [-1.268, -2.235, 42.478]], "species": ["O", "O", "O", "O", "O", "O", "O", "O", "O", "O", "O", "O", "Ru", "Ru", "Ru", "Ru", "Ru", "Ru", "O", "O", "O", "O", "O", "O", "O", "O", "O", "Si", "Si", "Si", "Si", "O", "Si", "O", "O", "O", "Ge", "Ge", "Ge", "Ge", "Ge", "O", "Si", "Si", "Si", "Si", "Si", "Ge", "Ge", "Ge", "Ge", "Ge", "Si", "Si", "Si", "Si", "Si", "Ge", "Ge", "Ge", "Ge", "Ge", "Si", "Si", "Si", "Si", "Si", "Ge", "Ge", "Ge", "Ge", "Ge", "Si", "Si", "Si", "Si", "Si", "Ge", "Ge", "Ge", "Ge", "Ge", "Si", "Si", "Si", "Si", "Si", "Ge", "Ge", "Ge", "Ge", "Ge", "Si", "Si", "Si", "Si", "Si", "Ge", "Ge", "Ge", "Ge", "Ge", "Si", "Si", "Si", "Si", "Si", "Ge", "Ge", "Ge", "Ge", "Ge", "Si", "Si", "Si", "Si", "Si", "Ge", "O", "Ge", "Ge", "Ge", "Ge", "O", "Si", "Si", "Si", "O", "Si", "O", "Si", "O", "O", "O", "O", "O", "O", "O", "O", "O", "Si", "Ru", "Ru", "Ru", "Ru", "Ru", "Ru", "O", "O", "O", "O", "O", "O", "O", "O", "O", "O", "O", "O", "Ru", "Ru", "Ru", "Ru", "Ru", "Ru", "O", "O", "O", "O", "O", "O", "O", "O", "O", "O", "O", "O", "Ru", "Ru", "Ru", "Ru", "Ru", "Ru", "O", "O", "O", "O", "O", "O", "O", "O", "O", "O", "O", "O", "Ru", "Ru", "Ru", "Ru", "Ru", "Ru", "O", "O", "O", "O", "O", "O", "O", "O", "O", "O", "O", "O", "Ru", "Ru", "Ru", "Ru", "Ru", "Ru"], "cartesian_positions_angstrom": [[-3.779, 7.962, -16.305], [-0.552, 1.341, -16.104], [1.432, 5.298, -16.137], [-5.778, 4.074, -16.27], [-3.145, 2.717, -16.117], [-1.258, 6.606, -16.075], [-4.134, 10.51, -15.681], [-1.491, 9.406, -15.676], [-0.88, 3.977, -15.55], [-3.514, 5.35, -15.665], [-6.062, 6.605, -15.674], [0.974, 7.921, -15.478], [-3.174, 9.034, -14.838], [0.076, 2.519, -14.75], [-2.629, 3.877, -14.736], [-5.215, 5.122, -14.799], [1.967, 6.408, -14.744], [-0.892, 7.868, -14.637], [-6.99, 4.83, -13.617], [0.206, 6.553, -13.599], [-4.852, 8.74, -13.704], [-1.596, 2.436, -13.537], [-2.583, 7.67, -13.449], [-4.141, 4.101, -13.289], [-2.906, 10.109, -13.046], [0.562, 3.621, -13.169], [2.479, 7.436, -12.947], [-3.705, 11.503, -12.732], [-3.776, 8.442, -12.442], [-0.737, 3.223, -12.313], [0.945, 7.112, -12.215], [0.227, 8.505, -11.802], [-3.58, 4.012, -11.755], [-1.938, 4.254, -11.84], [-4.36, 7.15, -11.636], [-7.558, 3.846, -11.08], [0.547, 5.327, -10.653], [-3.853, 1.957, -10.512], [-3.797, 9.796, -10.34], [-0.07, 1.915, -10.405], [-4.106, 5.872, -10.392], [-0.897, 6.325, -10.053], [-1.846, 9.753, -9.031], [-2.109, 6.01, -9.045], [-1.992, 1.897, -8.995], [-5.985, 5.903, -9.001], [2.1, 5.861, -8.95], [-1.977, 3.957, -7.712], [-5.867, 3.905, -7.659], [1.952, 7.818, -7.589], [-5.861, 7.84, -7.579], [-1.991, 7.856, -7.564], [-0.012, 7.832, -6.224], [-3.907, 3.932, -6.261], [-3.931, 7.839, -6.192], [0.011, -0.009, -6.242], [-0.026, 3.93, -6.262], [-3.921, 1.96, -4.852], [-3.921, 5.881, -4.852], [-3.921, 9.802, -4.852], [0.0, 1.96, -4.852], [0.0, 5.881, -4.852], [1.96, 5.881, -3.465], [-1.96, 1.96, -3.465], [-1.96, 5.881, -3.465], [-1.96, 9.802, -3.465], [-5.881, 5.881, -3.465], [1.96, 7.841, -2.079], [-1.96, 3.921, -2.079], [-1.96, 7.841, -2.079], [-5.881, 3.921, -2.079], [1.96, 3.921, -2.079], [-3.921, 7.841, -0.693], [0.0, 0.0, -0.693], [0.0, 3.921, -0.693], [0.0, 7.841, -0.693], [-3.921, 3.921, -0.693], [-3.921, 9.802, 0.693], [0.0, 1.96, 0.693], [0.0, 5.881, 0.693], [-3.921, 1.96, 0.693], [-3.921, 5.881, 0.693], [-1.96, 5.881, 2.079], [-1.96, 9.802, 2.079], [-5.881, 5.881, 2.079], [1.96, 5.881, 2.079], [-1.96, 1.96, 2.079], [-1.96, 7.841, 3.465], [-5.881, 3.921, 3.465], [1.96, 3.921, 3.465], [1.96, 7.841, 3.465], [-1.96, 3.921, 3.465], [0.0, 3.921, 4.852], [0.0, 7.841, 4.852], [-3.921, 3.921, 4.852], [-3.921, 7.841, 4.852], [0.0, 0.0, 4.852], [0.003, 5.871, 6.23], [-3.922, 1.973, 6.212], [-3.918, 5.89, 6.235], [-3.935, 9.8, 6.248], [0.003, 1.948, 6.262], [-1.947, 9.823, 7.596], [-1.995, 1.945, 7.62], [-1.953, 5.89, 7.609], [1.938, 5.837, 7.642], [-5.856, 5.901, 7.651], [-1.899, 3.926, 8.979], [-5.835, 3.929, 9.008], [1.84, 7.802, 8.986], [-1.939, 7.87, 8.964], [1.94, 3.904, 9.111], [-0.074, 0.186, 10.222], [-3.81, 3.778, 10.391], [-3.85, 8.021, 10.364], [-0.057, 3.875, 10.508], [-0.085, 7.772, 10.494], [-3.724, 10.054, 11.529], [-3.588, 7.033, 11.64], [-0.424, 1.902, 11.81], [-0.32, 5.796, 11.894], [-3.808, 1.888, 11.86], [-4.194, 5.433, 12.07], [2.919, 6.188, 12.902], [-6.321, 5.445, 13.043], [-1.924, 10.213, 13.059], [1.433, 6.104, 13.447], [-3.345, 5.22, 13.709], [-1.704, 5.405, 13.85], [-6.061, 3.918, 13.749], [-2.426, 1.393, 13.864], [0.997, 7.629, 14.046], [-1.018, 4.013, 14.232], [-6.307, 6.503, 14.294], [-2.01, 9.116, 14.162], [-1.014, 1.31, 14.743], [1.466, 5.245, 14.916], [-4.26, 7.909, 14.948], [-3.241, 2.461, 14.833], [-1.47, 6.552, 14.992], [-5.763, 7.404, 15.629], [-6.98, 5.202, 15.883], [-4.167, 4.269, 15.633], [-4.49, 9.638, 15.895], [-1.547, 2.952, 15.848], [-2.423, 8.161, 15.832], [0.363, 6.824, 15.961], [-5.161, 5.902, 16.455], [0.471, 3.176, 16.474], [-2.459, 4.466, 16.601], [2.174, 7.092, 16.722], [-0.631, 8.379, 16.613], [-2.801, 9.942, 16.642], [-5.384, 8.313, 17.092], [-4.641, 3.38, 17.276], [-7.334, 4.374, 17.548], [-2.886, 7.059, 17.356], [-2.148, 1.839, 17.353], [-0.184, 5.704, 17.362], [-1.971, 5.498, 18.137], [-0.085, 9.55, 18.097], [-4.532, 6.85, 18.338], [-2.342, 10.767, 18.347], [0.732, 4.234, 18.286], [2.662, 8.171, 18.274], [-3.651, 5.31, 19.125], [-1.7, 9.122, 19.112], [-6.262, 6.615, 19.187], [-4.185, 10.577, 19.152], [-1.056, 4.003, 19.011], [0.824, 8.011, 18.964], [-1.413, 6.524, 19.643], [-3.399, 2.671, 19.64], [-3.93, 7.92, 19.848], [-5.836, 4.016, 19.924], [1.27, 5.433, 19.716], [-0.749, 1.448, 19.78], [-2.113, 8.044, 20.681], [-4.042, 4.185, 20.684], [-4.841, 9.466, 20.631], [-6.835, 5.521, 20.688], [0.272, 6.95, 20.515], [-1.692, 2.996, 20.543], [-2.34, 4.518, 21.562], [-0.404, 8.428, 21.558], [-5.06, 5.678, 21.541], [-3.084, 9.572, 21.513], [0.069, 3.165, 21.427], [2.042, 7.102, 21.397], [-2.703, 6.986, 22.211], [-4.642, 3.074, 22.218], [-5.468, 8.343, 22.119], [-7.449, 4.404, 22.149], [-0.13, 5.878, 22.067], [-2.112, 1.942, 22.086], [-1.749, 5.506, 23.078], [0.21, 9.402, 23.087], [-4.498, 6.844, 22.991], [-2.55, 10.758, 22.982], [0.585, 4.314, 22.979], [2.523, 8.207, 23.007], [-3.557, 5.35, 23.883], [-1.596, 9.304, 23.865], [-6.284, 6.708, 23.818], [-4.334, 10.61, 23.838], [-1.036, 3.974, 24.038], [0.914, 7.856, 24.062], [-1.318, 6.638, 24.568], [-3.262, 2.688, 24.582], [-3.926, 7.998, 24.424], [-5.905, 4.063, 24.419], [1.208, 5.32, 24.539], [-0.736, 1.42, 24.532], [-2.175, 8.218, 25.33], [-4.177, 4.224, 25.371], [-4.866, 9.454, 25.353], [-6.794, 5.554, 25.324], [0.348, 6.758, 25.547], [-1.569, 2.889, 25.505]]}}, {"contact_face": "(101)", "contact_strains_percent": [1.3, -6.8], "area_angstrom2": 92.2, "formula": "Ge49O83Ru32Si54", "electron_barrier_eV": 0.77, "hole_barrier_eV": 0.26, "interface_energy_J_per_m2": -4.05, "rough_electron_barriers_at_the_semiconductors_upper_and_lower_faces_from_the_field_in_its_middle_eV": [0.98, 0.57], "depth_of_the_deepest_atom_whose_bonding_differs_from_the_bulks_angstrom": 4.1, "k_mesh": [4, 4, 1], "largest_force_eV_per_angstrom": 0.087, "relaxation_settled": true, "thickest_mixed_layer_angstrom": 2.7, "contact_atoms": 115, "contact_atoms_over_3.6_angstrom_from_the_semiconductors": 55, "structure_from_the_learned_potential": {"lattice_angstrom": [[3.921, 7.841, 0.0], [-7.841, 7.841, 0.0], [1.572, -6.055, 35.958]], "species": ["O", "O", "O", "O", "O", "O", "O", "O", "Ru", "Ru", "Ru", "Ru", "Ru", "Ru", "Ru", "Ru", "O", "O", "O", "O", "O", "O", "O", "O", "O", "O", "O", "Si", "Si", "Si", "O", "Si", "Si", "Si", "O", "O", "O", "O", "O", "Ge", "Ge", "Ge", "Ge", "Ge", "Ge", "O", "Si", "Si", "Si", "Si", "Si", "Si", "Ge", "Ge", "Ge", "Ge", "Ge", "Ge", "Si", "Si", "Si", "Si", "Si", "Si", "Ge", "Ge", "Ge", "Ge", "Ge", "Ge", "Si", "Si", "Si", "Si", "Si", "Si", "Ge", "Ge", "Ge", "Ge", "Ge", "Ge", "Si", "Si", "Si", "Si", "Si", "Si", "Ge", "Ge", "Ge", "Ge", "Ge", "Ge", "Si", "Si", "Si", "Si", "Si", "Si", "Ge", "Ge", "Ge", "Ge", "Ge", "Ge", "Si", "Si", "Si", "Si", "Si", "Si", "Ge", "Ge", "Ge", "Ge", "Ge", "Ge", "Si", "Si", "Si", "Si", "Si", "Si", "Ge", "Ge", "O", "Ge", "Ge", "Ge", "Ge", "O", "Ge", "Si", "Si", "Si", "Si", "Si", "O", "O", "O", "Si", "O", "O", "O", "O", "O", "O", "O", "O", "O", "O", "O", "O", "Ru", "Ru", "Ru", "Ru", "Ru", "Ru", "Ru", "Ru", "O", "O", "O", "O", "O", "O", "O", "O", "O", "O", "O", "O", "O", "O", "O", "O", "Ru", "Ru", "Ru", "Ru", "Ru", "Ru", "Ru", "Ru", "O", "O", "O", "O", "O", "O", "O", "O", "O", "O", "O", "O", "O", "O", "O", "O", "Ru", "Ru", "Ru", "Ru", "Ru", "Ru", "Ru", "Ru", "O", "O", "O", "O", "O", "O", "O", "O"], "cartesian_positions_angstrom": [[-0.398, 3.573, -15.609], [-3.287, 9.387, -15.562], [-5.298, 5.552, -15.575], [1.575, 7.432, -15.489], [-2.647, 4.899, -15.48], [-3.671, 14.628, -15.441], [-0.657, 8.754, -15.422], [-5.562, 10.696, -15.399], [-0.322, 12.108, -14.688], [-3.732, 10.935, -14.677], [-5.821, 7.1, -14.707], [0.538, 2.188, -14.716], [-0.907, 5.105, -14.68], [-2.297, 8.095, -14.63], [1.198, 9.042, -14.619], [2.581, 6.096, -14.587], [-1.015, 1.532, -13.975], [0.891, 5.395, -13.673], [-4.05, 7.52, -13.658], [-1.897, 11.324, -13.615], [0.477, 10.612, -13.59], [-1.387, 6.66, -13.511], [-6.506, 8.61, -13.545], [-4.366, 12.425, -13.531], [-1.118, 4.035, -12.933], [0.917, 8.113, -12.832], [-1.55, 8.9, -12.704], [-0.883, 10.41, -12.7], [-0.515, 7.565, -12.445], [0.254, 4.587, -12.369], [3.449, 6.979, -12.222], [-7.16, 8.13, -12.129], [-4.85, 11.763, -12.133], [-4.272, 7.156, -12.088], [1.418, 3.416, -12.148], [-3.955, 5.572, -11.926], [-3.926, 10.484, -11.815], [-5.806, 7.401, -11.565], [-3.408, 7.966, -10.972], [-4.609, 13.647, -10.808], [-0.179, 6.087, -10.543], [-0.097, 10.495, -10.388], [0.038, 1.871, -10.467], [-3.826, 9.555, -10.246], [-3.875, 5.067, -10.164], [-3.075, 13.335, -9.991], [-1.979, 2.026, -9.212], [1.695, 6.068, -9.072], [-1.955, 5.81, -9.037], [-1.874, 13.61, -8.95], [-5.927, 9.774, -9.033], [-1.874, 9.886, -8.921], [1.953, 3.987, -7.732], [1.913, 7.964, -7.669], [-1.961, 7.819, -7.675], [-1.874, 3.883, -7.637], [-5.875, 7.815, -7.646], [-1.972, 11.762, -7.464], [-0.016, 0.007, -6.277], [0.049, 3.913, -6.249], [-0.027, 7.85, -6.248], [-3.862, 3.909, -6.228], [-3.914, 7.842, -6.255], [-3.981, 11.775, -6.23], [0.0, 1.96, -4.852], [0.0, 5.881, -4.852], [0.0, 9.802, -4.852], [-3.921, 5.881, -4.852], [-3.921, 9.802, -4.852], [-3.921, 13.722, -4.852], [-1.96, 13.722, -3.465], [-5.881, 9.802, -3.465], [1.96, 5.881, -3.465], [1.96, 9.802, -3.465], [-1.96, 5.881, -3.465], [-1.96, 9.802, -3.465], [-5.881, 7.841, -2.079], [1.96, 3.921, -2.079], [1.96, 7.841, -2.079], [-1.96, 3.921, -2.079], [-1.96, 7.841, -2.079], [-1.96, 11.762, -2.079], [-3.921, 3.921, -0.693], [-3.921, 7.841, -0.693], [-3.921, 11.762, -0.693], [0.0, 0.0, -0.693], [0.0, 3.921, -0.693], [0.0, 7.841, -0.693], [-3.921, 5.881, 0.693], [-3.921, 9.802, 0.693], [-3.921, 13.722, 0.693], [0.0, 1.96, 0.693], [0.0, 5.881, 0.693], [0.0, 9.802, 0.693], [1.96, 9.802, 2.079], [-1.96, 5.881, 2.079], [-1.96, 9.802, 2.079], [-5.881, 5.881, 2.079], [-5.881, 9.802, 2.079], [1.96, 5.881, 2.079], [-1.96, 3.921, 3.465], [-1.96, 7.841, 3.465], [-1.96, 11.762, 3.465], [-5.881, 7.841, 3.465], [1.96, 3.921, 3.465], [1.96, 7.841, 3.465], [0.0, 0.0, 4.852], [0.0, 3.921, 4.852], [0.0, 7.841, 4.852], [-3.921, 3.921, 4.852], [-3.921, 7.841, 4.852], [-3.921, 11.762, 4.852], [-0.062, 1.877, 6.231], [0.047, 5.914, 6.265], [-0.038, 9.807, 6.308], [-3.819, 5.891, 6.212], [-3.982, 9.824, 6.15], [-3.838, 13.714, 6.335], [-5.927, 9.848, 7.584], [-2.111, 9.938, 7.613], [-5.665, 6.219, 7.676], [1.943, 9.564, 7.712], [-1.916, 5.995, 7.696], [1.98, 5.716, 7.741], [-1.582, 3.842, 8.762], [-3.197, 11.841, 8.766], [-1.732, 12.948, 8.866], [1.036, 3.758, 8.908], [-5.021, 8.146, 8.952], [-2.479, 8.089, 9.034], [1.871, 7.516, 9.244], [-2.832, 3.772, 10.087], [-0.136, 6.48, 10.781], [-3.298, 11.84, 11.178], [-1.658, 9.087, 11.212], [1.365, 3.529, 11.236], [-5.251, 7.774, 11.263], [3.217, 7.479, 11.271], [-0.036, 9.566, 11.429], [-6.859, 7.426, 11.477], [-2.344, 10.547, 11.567], [0.834, 11.004, 11.536], [-4.841, 11.426, 11.579], [0.742, 4.978, 11.598], [2.728, 8.938, 11.615], [-4.184, 6.654, 11.659], [-2.729, 12.812, 12.352], [-4.754, 8.895, 12.374], [-1.652, 3.254, 12.345], [0.376, 7.124, 12.452], [2.909, 6.396, 12.484], [0.95, 2.537, 12.458], [-3.892, 4.122, 12.598], [-1.952, 8.234, 12.56], [-0.714, 1.816, 13.424], [-3.674, 7.54, 13.45], [1.245, 5.694, 13.479], [-3.115, 14.474, 13.473], [-5.074, 10.542, 13.505], [-0.138, 8.633, 13.522], [-1.709, 11.466, 13.52], [-2.126, 4.667, 13.63], [-5.265, 6.875, 14.263], [1.634, 8.934, 14.276], [-7.488, 8.281, 14.267], [-0.33, 4.99, 14.328], [-3.321, 10.797, 14.303], [-5.526, 12.174, 14.316], [-2.615, 6.277, 14.39], [-0.67, 10.184, 14.432], [-3.107, 8.371, 15.164], [-1.149, 12.306, 15.184], [1.827, 6.452, 15.171], [-0.129, 2.537, 15.169], [-5.302, 9.749, 15.269], [-3.337, 13.706, 15.259], [-0.378, 7.804, 15.274], [-2.348, 3.896, 15.361], [-3.493, 9.973, 16.094], [-5.441, 6.093, 16.088], [1.432, 8.066, 16.078], [-0.505, 4.124, 16.126], [-0.082, 10.996, 16.121], [-2.022, 7.073, 16.085], [-6.919, 9.034, 16.061], [-4.954, 12.952, 16.056], [-1.689, 10.236, 16.917], [-3.628, 6.336, 16.92], [3.232, 8.309, 16.872], [1.293, 4.371, 16.917], [-3.893, 11.611, 16.948], [-5.848, 7.703, 16.978], [1.004, 9.664, 16.983], [-0.945, 5.74, 16.984], [-1.472, 7.822, 17.821], [-3.419, 3.92, 17.851], [-4.399, 13.732, 17.776], [-6.355, 9.794, 17.814], [-3.683, 9.181, 17.908], [-1.704, 13.132, 17.886], [1.225, 7.241, 17.872], [-0.715, 3.31, 17.915], [-1.886, 9.42, 18.715], [-3.818, 5.523, 18.754], [3.043, 7.5, 18.684], [1.109, 3.555, 18.745], [-2.337, 2.571, 18.717], [-0.385, 6.509, 18.71], [-5.301, 8.46, 18.728], [-3.335, 12.404, 18.654], [-0.07, 9.701, 19.504], [-2.004, 5.753, 19.546], [-6.925, 7.754, 19.517], [-4.918, 11.65, 19.526], [-2.267, 11.07, 19.542], [-4.248, 7.117, 19.683], [2.625, 9.083, 19.642], [0.694, 5.19, 19.639]]}, "structure_relaxed_in_r2scan": {"lattice_angstrom": [[3.921, 7.841, 0.0], [-7.841, 7.841, 0.0], [1.563, -6.027, 35.944]], "species": ["O", "O", "O", "O", "O", "O", "O", "O", "Ru", "Ru", "Ru", "Ru", "Ru", "Ru", "Ru", "Ru", "O", "O", "O", "O", "O", "O", "O", "O", "O", "O", "O", "Si", "Si", "Si", "O", "Si", "Si", "Si", "O", "O", "O", "O", "O", "Ge", "Ge", "Ge", "Ge", "Ge", "Ge", "O", "Si", "Si", "Si", "Si", "Si", "Si", "Ge", "Ge", "Ge", "Ge", "Ge", "Ge", "Si", "Si", "Si", "Si", "Si", "Si", "Ge", "Ge", "Ge", "Ge", "Ge", "Ge", "Si", "Si", "Si", "Si", "Si", "Si", "Ge", "Ge", "Ge", "Ge", "Ge", "Ge", "Si", "Si", "Si", "Si", "Si", "Si", "Ge", "Ge", "Ge", "Ge", "Ge", "Ge", "Si", "Si", "Si", "Si", "Si", "Si", "Ge", "Ge", "Ge", "Ge", "Ge", "Ge", "Si", "Si", "Si", "Si", "Si", "Si", "Ge", "Ge", "Ge", "Ge", "Ge", "Ge", "Si", "Si", "Si", "Si", "Si", "Si", "Ge", "Ge", "O", "Ge", "Ge", "Ge", "Ge", "O", "Ge", "Si", "Si", "Si", "Si", "Si", "O", "O", "O", "Si", "O", "O", "O", "O", "O", "O", "O", "O", "O", "O", "O", "O", "Ru", "Ru", "Ru", "Ru", "Ru", "Ru", "Ru", "Ru", "O", "O", "O", "O", "O", "O", "O", "O", "O", "O", "O", "O", "O", "O", "O", "O", "Ru", "Ru", "Ru", "Ru", "Ru", "Ru", "Ru", "Ru", "O", "O", "O", "O", "O", "O", "O", "O", "O", "O", "O", "O", "O", "O", "O", "O", "Ru", "Ru", "Ru", "Ru", "Ru", "Ru", "Ru", "Ru", "O", "O", "O", "O", "O", "O", "O", "O"], "cartesian_positions_angstrom": [[-0.398, 3.552, -15.588], [-3.283, 9.383, -15.559], [-5.286, 5.526, -15.545], [1.575, 7.417, -15.478], [-2.64, 4.869, -15.498], [-3.673, 14.604, -15.43], [-0.662, 8.748, -15.415], [-5.549, 10.696, -15.397], [-0.284, 12.091, -14.67], [-3.714, 10.928, -14.684], [-5.832, 7.066, -14.669], [0.555, 2.195, -14.688], [-0.907, 5.074, -14.667], [-2.293, 8.092, -14.611], [1.198, 9.024, -14.623], [2.584, 6.081, -14.573], [-1.0, 1.487, -13.957], [0.894, 5.358, -13.656], [-4.046, 7.532, -13.632], [-1.864, 11.34, -13.551], [0.484, 10.575, -13.584], [-1.35, 6.664, -13.547], [-6.535, 8.588, -13.531], [-4.369, 12.401, -13.531], [-1.129, 4.021, -12.897], [0.961, 8.079, -12.808], [-1.521, 8.873, -12.694], [-0.865, 10.385, -12.664], [-0.479, 7.537, -12.444], [0.27, 4.53, -12.354], [3.484, 6.914, -12.19], [-7.169, 8.106, -12.104], [-4.844, 11.743, -12.128], [-4.261, 7.166, -12.057], [1.438, 3.354, -12.194], [-3.926, 5.588, -11.879], [-3.891, 10.49, -11.79], [-5.796, 7.407, -11.539], [-3.4, 7.98, -10.944], [-4.611, 13.611, -10.769], [-0.166, 6.058, -10.552], [-0.106, 10.527, -10.369], [0.01, 1.828, -10.434], [-3.823, 9.566, -10.219], [-3.867, 5.096, -10.116], [-3.042, 13.243, -10.035], [-2.0, 2.031, -9.186], [1.694, 6.086, -9.046], [-1.932, 5.822, -9.02], [-1.892, 13.601, -8.951], [-5.934, 9.782, -9.029], [-1.881, 9.903, -8.897], [1.953, 3.994, -7.727], [1.908, 7.973, -7.648], [-1.959, 7.825, -7.665], [-1.876, 3.888, -7.626], [-5.901, 7.804, -7.652], [-1.969, 11.776, -7.442], [-0.022, 0.012, -6.267], [0.05, 3.911, -6.24], [-0.031, 7.85, -6.234], [-3.857, 3.911, -6.215], [-3.923, 7.838, -6.26], [-3.978, 11.778, -6.22], [0.0, 1.96, -4.852], [0.0, 5.881, -4.852], [0.0, 9.802, -4.852], [-3.921, 5.881, -4.852], [-3.921, 9.802, -4.852], [-3.921, 13.722, -4.852], [-1.96, 13.722, -3.465], [-5.881, 9.802, -3.465], [1.96, 5.881, -3.465], [1.96, 9.802, -3.465], [-1.96, 5.881, -3.465], [-1.96, 9.802, -3.465], [-5.881, 7.841, -2.079], [1.96, 3.921, -2.079], [1.96, 7.841, -2.079], [-1.96, 3.921, -2.079], [-1.96, 7.841, -2.079], [-1.96, 11.762, -2.079], [-3.921, 3.921, -0.693], [-3.921, 7.841, -0.693], [-3.921, 11.762, -0.693], [0.0, 0.0, -0.693], [0.0, 3.921, -0.693], [0.0, 7.841, -0.693], [-3.921, 5.881, 0.693], [-3.921, 9.802, 0.693], [-3.921, 13.722, 0.693], [0.0, 1.96, 0.693], [0.0, 5.881, 0.693], [0.0, 9.802, 0.693], [1.96, 9.802, 2.079], [-1.96, 5.881, 2.079], [-1.96, 9.802, 2.079], [-5.881, 5.881, 2.079], [-5.881, 9.802, 2.079], [1.96, 5.881, 2.079], [-1.96, 3.921, 3.465], [-1.96, 7.841, 3.465], [-1.96, 11.762, 3.465], [-5.881, 7.841, 3.465], [1.96, 3.921, 3.465], [1.96, 7.841, 3.465], [0.0, 0.0, 4.852], [0.0, 3.921, 4.852], [0.0, 7.841, 4.852], [-3.921, 3.921, 4.852], [-3.921, 7.841, 4.852], [-3.921, 11.762, 4.852], [-0.052, 1.869, 6.231], [0.012, 5.918, 6.266], [-0.018, 9.804, 6.3], [-3.839, 5.897, 6.206], [-3.961, 9.83, 6.141], [-3.854, 13.697, 6.373], [-5.901, 9.852, 7.564], [-2.083, 9.925, 7.581], [-5.644, 6.222, 7.689], [1.951, 9.544, 7.715], [-1.944, 5.991, 7.696], [1.937, 5.728, 7.715], [-1.577, 3.83, 8.744], [-3.122, 11.851, 8.748], [-1.676, 12.96, 8.884], [1.038, 3.756, 8.874], [-5.01, 8.164, 8.941], [-2.484, 8.093, 9.017], [1.882, 7.508, 9.238], [-2.765, 3.751, 10.114], [-0.128, 6.505, 10.775], [-3.32, 11.852, 11.165], [-1.698, 9.092, 11.196], [1.344, 3.537, 11.206], [-5.255, 7.783, 11.238], [3.217, 7.473, 11.238], [-0.069, 9.554, 11.419], [-6.86, 7.436, 11.473], [-2.39, 10.542, 11.572], [0.832, 10.971, 11.54], [-4.862, 11.437, 11.565], [0.718, 4.979, 11.58], [2.72, 8.931, 11.594], [-4.204, 6.648, 11.662], [-2.75, 12.802, 12.364], [-4.759, 8.888, 12.376], [-1.706, 3.194, 12.438], [0.362, 7.114, 12.475], [2.91, 6.411, 12.474], [0.946, 2.541, 12.439], [-3.92, 4.115, 12.562], [-1.96, 8.248, 12.563], [-0.698, 1.772, 13.407], [-3.671, 7.536, 13.44], [1.246, 5.677, 13.459], [-3.108, 14.486, 13.462], [-5.065, 10.547, 13.491], [-0.138, 8.638, 13.514], [-1.714, 11.452, 13.502], [-2.158, 4.716, 13.602], [-5.246, 6.866, 14.26], [1.656, 8.919, 14.264], [-7.448, 8.282, 14.273], [-0.336, 4.996, 14.305], [-3.312, 10.791, 14.302], [-5.506, 12.176, 14.309], [-2.593, 6.306, 14.402], [-0.656, 10.187, 14.422], [-3.088, 8.386, 15.156], [-1.137, 12.3, 15.17], [1.841, 6.452, 15.153], [-0.107, 2.537, 15.148], [-5.288, 9.746, 15.265], [-3.327, 13.701, 15.25], [-0.364, 7.809, 15.268], [-2.344, 3.884, 15.322], [-3.492, 9.98, 16.095], [-5.427, 6.093, 16.077], [1.445, 8.066, 16.066], [-0.51, 4.124, 16.104], [-0.079, 10.986, 16.108], [-2.007, 7.084, 16.08], [-6.906, 9.031, 16.05], [-4.947, 12.954, 16.044], [-1.679, 10.239, 16.913], [-3.614, 6.34, 16.903], [3.245, 8.315, 16.859], [1.3, 4.372, 16.894], [-3.886, 11.616, 16.942], [-5.842, 7.696, 16.976], [1.009, 9.656, 16.979], [-0.931, 5.739, 16.979], [-1.46, 7.838, 17.822], [-3.422, 3.923, 17.844], [-4.394, 13.743, 17.77], [-6.361, 9.799, 17.812], [-3.69, 9.187, 17.917], [-1.704, 13.134, 17.883], [1.224, 7.248, 17.868], [-0.728, 3.312, 17.902], [-1.886, 9.427, 18.717], [-3.809, 5.536, 18.728], [3.038, 7.506, 18.673], [1.104, 3.561, 18.731], [-2.343, 2.582, 18.717], [-0.373, 6.527, 18.707], [-5.311, 8.464, 18.734], [-3.335, 12.414, 18.656], [-0.08, 9.706, 19.524], [-2.004, 5.784, 19.538], [-6.935, 7.772, 19.518], [-4.92, 11.668, 19.518], [-2.269, 11.082, 19.557], [-4.267, 7.12, 19.671], [2.606, 9.088, 19.648], [0.688, 5.2, 19.633]]}}, {"contact_face": "(001)", "contact_strains_percent": [-2.1, -2.1], "area_angstrom2": 76.9, "formula": "Ge40O69Ru28Si45", "electron_barrier_eV": 0.59, "hole_barrier_eV": 0.44, "interface_energy_J_per_m2": -2.91, "rough_electron_barriers_at_the_semiconductors_upper_and_lower_faces_from_the_field_in_its_middle_eV": [0.46, 0.72], "k_mesh": [4, 4, 1], "largest_force_eV_per_angstrom": 0.141, "relaxation_settled": true, "thickest_mixed_layer_angstrom": 1.9, "contact_atoms": 97, "contact_atoms_over_3.6_angstrom_from_the_semiconductors": 44, "structure_from_the_learned_potential": {"lattice_angstrom": [[3.921, 7.841, 0.0], [-7.841, 3.921, 0.0], [-1.84, -1.147, 36.249]], "species": ["O", "Ru", "Ru", "Ru", "Ru", "O", "O", "O", "O", "O", "O", "O", "O", "Ru", "O", "Ru", "O", "O", "O", "Ru", "O", "O", "Ru", "O", "Si", "Si", "O", "O", "O", "O", "Si", "O", "Si", "O", "Si", "O", "Ge", "Ge", "Ge", "Ge", "Ge", "Si", "Si", "Si", "Si", "Si", "Ge", "Ge", "Ge", "Ge", "Ge", "Si", "Si", "Si", "Si", "Si", "Ge", "Ge", "Ge", "Ge", "Ge", "Si", "Si", "Si", "Si", "Si", "Ge", "Ge", "Ge", "Ge", "Ge", "Si", "Si", "Si", "Si", "Si", "Ge", "Ge", "Ge", "Ge", "Ge", "Si", "Si", "Si", "Si", "Si", "Ge", "Ge", "Ge", "Ge", "Ge", "Si", "Si", "Si", "Si", "Si", "Ge", "Ge", "Ge", "Ge", "Ge", "Si", "Si", "Si", "Si", "Si", "Ge", "Ge", "Ge", "Ge", "Ge", "O", "Si", "O", "O", "O", "O", "O", "Si", "Si", "Si", "Si", "O", "O", "O", "O", "O", "Ru", "O", "Ru", "Ru", "O", "Ru", "O", "O", "O", "O", "O", "O", "O", "O", "Ru", "O", "Ru", "Ru", "Ru", "O", "O", "O", "O", "O", "O", "O", "O", "Ru", "Ru", "Ru", "Ru", "Ru", "Ru", "Ru", "Ru", "O", "O", "O", "O", "O", "O", "O", "O", "O", "O", "O", "O", "O", "O", "O", "O", "Ru", "Ru", "Ru", "Ru"], "cartesian_positions_angstrom": [[-4.122, 5.771, -15.876], [-0.015, 7.095, -15.741], [-1.993, 3.235, -15.727], [-5.919, 5.147, -15.77], [-3.944, 9.068, -15.654], [2.133, 4.55, -15.762], [-1.737, 6.53, -15.807], [0.128, 0.636, -15.747], [1.795, 7.726, -15.731], [-2.091, 9.622, -15.695], [-3.767, 2.517, -15.725], [-0.188, 3.831, -15.595], [-4.268, 10.197, -14.209], [3.02, 8.021, -14.218], [-5.314, 4.042, -14.22], [-0.986, 10.07, -14.179], [-6.092, 6.388, -14.199], [-2.615, 4.43, -14.072], [-1.692, 2.103, -13.998], [0.942, 4.108, -13.994], [-0.328, 8.223, -13.967], [0.443, 6.009, -13.938], [-4.274, 5.691, -13.984], [-3.562, 7.7, -13.802], [-2.442, 3.185, -13.045], [0.401, 7.257, -12.879], [-7.402, 4.423, -12.79], [1.935, 7.693, -12.377], [-3.8, 2.564, -12.322], [2.067, 4.343, -12.298], [-4.204, 7.861, -12.3], [-4.028, 6.221, -11.851], [0.052, 3.799, -11.822], [-1.654, 3.724, -11.76], [3.467, 7.826, -11.57], [-0.4, 7.091, -11.498], [-3.885, 9.613, -10.571], [-3.919, 2.798, -10.405], [-0.0, 5.688, -10.356], [0.04, 1.947, -10.278], [-3.948, 5.355, -10.198], [-1.964, 9.853, -9.173], [2.031, 5.866, -9.089], [-1.977, 2.08, -9.042], [-1.936, 5.841, -8.979], [-5.897, 5.826, -8.908], [-1.924, 7.887, -7.721], [1.943, 7.871, -7.717], [1.982, 3.943, -7.629], [-5.913, 3.858, -7.589], [-1.965, 3.938, -7.541], [0.007, 7.84, -6.278], [-3.946, 3.91, -6.211], [-3.881, 7.858, -6.27], [-0.046, 0.001, -6.253], [0.024, 3.922, -6.224], [-3.921, 1.96, -4.852], [-3.921, 5.881, -4.852], [-3.921, 9.802, -4.852], [0.0, 1.96, -4.852], [0.0, 5.881, -4.852], [1.96, 5.881, -3.465], [-1.96, 1.96, -3.465], [-1.96, 5.881, -3.465], [-1.96, 9.802, -3.465], [-5.881, 5.881, -3.465], [1.96, 7.841, -2.079], [-1.96, 3.921, -2.079], [-1.96, 7.841, -2.079], [-5.881, 3.921, -2.079], [1.96, 3.921, -2.079], [-3.921, 7.841, -0.693], [0.0, 0.0, -0.693], [0.0, 3.921, -0.693], [0.0, 7.841, -0.693], [-3.921, 3.921, -0.693], [-3.921, 9.802, 0.693], [0.0, 1.96, 0.693], [0.0, 5.881, 0.693], [-3.921, 1.96, 0.693], [-3.921, 5.881, 0.693], [-1.96, 5.881, 2.079], [-1.96, 9.802, 2.079], [-5.881, 5.881, 2.079], [1.96, 5.881, 2.079], [-1.96, 1.96, 2.079], [-1.96, 7.841, 3.465], [-5.881, 3.921, 3.465], [1.96, 3.921, 3.465], [1.96, 7.841, 3.465], [-1.96, 3.921, 3.465], [0.0, 3.921, 4.852], [0.0, 7.841, 4.852], [-3.921, 3.921, 4.852], [-3.921, 7.841, 4.852], [0.0, 0.0, 4.852], [0.039, 5.851, 6.281], [-3.869, 1.947, 6.279], [-3.986, 5.862, 6.135], [-3.927, 9.836, 6.214], [0.008, 1.986, 6.326], [-2.061, 5.8, 7.466], [-1.978, 9.761, 7.587], [-5.803, 6.011, 7.679], [2.042, 5.811, 7.726], [-1.937, 2.0, 7.793], [-2.556, 7.729, 8.707], [-5.575, 3.957, 8.882], [1.651, 7.767, 9.061], [-5.104, 7.853, 9.146], [-2.237, 4.045, 9.133], [-3.994, 3.987, 9.75], [-0.6, 7.652, 9.988], [-6.707, 4.178, 10.262], [-0.81, 9.124, 10.723], [2.496, 7.378, 10.773], [-2.16, 2.381, 10.997], [-0.264, 6.31, 10.968], [-0.921, 4.75, 11.123], [-3.892, 11.75, 11.38], [-3.577, 2.017, 11.625], [-4.925, 8.109, 11.612], [1.733, 5.042, 12.413], [-5.376, 6.759, 12.468], [-0.056, 1.207, 12.459], [-1.854, 4.767, 12.488], [-3.387, 10.691, 12.505], [-0.904, 2.942, 12.604], [-4.277, 3.08, 12.614], [1.152, 6.883, 12.621], [-2.922, 8.765, 12.656], [-2.233, 7.111, 12.655], [-4.712, 4.965, 12.764], [0.554, 8.721, 12.778], [0.017, 6.5, 14.136], [0.228, 3.392, 14.143], [2.274, 7.267, 14.158], [-3.651, 5.379, 14.262], [-5.883, 4.617, 14.23], [-3.994, 8.524, 14.22], [-2.015, 2.644, 14.265], [-1.853, 6.0, 14.137], [-1.679, 9.296, 14.305], [-7.676, 3.995, 14.202], [-5.816, 7.885, 14.215], [-3.815, 2.028, 14.344], [-3.424, 10.721, 15.789], [0.518, 8.733, 15.848], [-5.428, 6.798, 15.801], [-1.454, 4.843, 15.776], [-0.24, 1.211, 15.771], [-4.184, 3.183, 15.864], [1.678, 5.094, 15.784], [-2.179, 7.094, 15.767], [-2.822, 8.901, 15.801], [1.118, 6.91, 15.759], [-4.786, 5.001, 15.835], [-0.862, 3.034, 15.789], [-7.728, 4.004, 17.352], [-3.798, 2.039, 17.411], [-5.773, 7.912, 17.396], [-1.812, 5.962, 17.345], [2.228, 7.294, 17.344], [-1.7, 9.265, 17.386], [0.253, 3.388, 17.405], [-3.639, 5.375, 17.391], [-5.908, 4.623, 17.401], [-1.987, 2.66, 17.382], [-3.958, 8.505, 17.37], [-0.005, 6.552, 17.351], [-3.479, 10.682, 18.919], [0.512, 8.77, 18.98], [-5.358, 6.82, 18.962], [-1.447, 4.849, 18.945], [-0.341, 1.194, 18.919], [-4.162, 3.174, 18.958], [1.725, 5.122, 18.997], [-2.188, 7.075, 18.938], [-2.842, 8.867, 18.952], [1.093, 6.942, 18.934], [-4.714, 5.02, 18.989], [-0.874, 3.03, 18.994]]}, "structure_relaxed_in_r2scan": {"lattice_angstrom": [[3.921, 7.841, 0.0], [-7.841, 3.921, 0.0], [-1.841, -1.145, 36.211]], "species": ["O", "Ru", "Ru", "Ru", "Ru", "O", "O", "O", "O", "O", "O", "O", "O", "Ru", "O", "Ru", "O", "O", "O", "Ru", "O", "O", "Ru", "O", "Si", "Si", "O", "O", "O", "O", "Si", "O", "Si", "O", "Si", "O", "Ge", "Ge", "Ge", "Ge", "Ge", "Si", "Si", "Si", "Si", "Si", "Ge", "Ge", "Ge", "Ge", "Ge", "Si", "Si", "Si", "Si", "Si", "Ge", "Ge", "Ge", "Ge", "Ge", "Si", "Si", "Si", "Si", "Si", "Ge", "Ge", "Ge", "Ge", "Ge", "Si", "Si", "Si", "Si", "Si", "Ge", "Ge", "Ge", "Ge", "Ge", "Si", "Si", "Si", "Si", "Si", "Ge", "Ge", "Ge", "Ge", "Ge", "Si", "Si", "Si", "Si", "Si", "Ge", "Ge", "Ge", "Ge", "Ge", "Si", "Si", "Si", "Si", "Si", "Ge", "Ge", "Ge", "Ge", "Ge", "O", "Si", "O", "O", "O", "O", "O", "Si", "Si", "Si", "Si", "O", "O", "O", "O", "O", "Ru", "O", "Ru", "Ru", "O", "Ru", "O", "O", "O", "O", "O", "O", "O", "O", "Ru", "O", "Ru", "Ru", "Ru", "O", "O", "O", "O", "O", "O", "O", "O", "Ru", "Ru", "Ru", "Ru", "Ru", "Ru", "Ru", "Ru", "O", "O", "O", "O", "O", "O", "O", "O", "O", "O", "O", "O", "O", "O", "O", "O", "Ru", "Ru", "Ru", "Ru"], "cartesian_positions_angstrom": [[-4.111, 5.757, -15.851], [-0.016, 7.078, -15.722], [-2.022, 3.244, -15.696], [-5.905, 5.152, -15.761], [-3.98, 9.068, -15.633], [2.111, 4.568, -15.756], [-1.737, 6.543, -15.777], [0.13, 0.649, -15.737], [1.796, 7.737, -15.702], [-2.123, 9.613, -15.662], [-3.781, 2.489, -15.682], [-0.209, 3.822, -15.612], [-4.321, 10.217, -14.186], [3.033, 8.046, -14.207], [-5.341, 4.019, -14.227], [-1.012, 10.048, -14.155], [-6.104, 6.391, -14.199], [-2.62, 4.445, -14.031], [-1.681, 2.113, -13.97], [0.856, 4.069, -13.972], [-0.313, 8.206, -13.941], [0.492, 5.993, -13.929], [-4.308, 5.673, -13.936], [-3.646, 7.719, -13.76], [-2.428, 3.198, -13.006], [0.428, 7.242, -12.86], [-7.39, 4.432, -12.767], [1.961, 7.686, -12.359], [-3.797, 2.575, -12.296], [1.976, 4.234, -12.197], [-4.269, 7.823, -12.252], [-4.046, 6.186, -11.828], [0.083, 3.792, -11.745], [-1.638, 3.706, -11.711], [3.492, 7.806, -11.548], [-0.381, 7.073, -11.486], [-3.896, 9.593, -10.568], [-3.905, 2.791, -10.385], [0.003, 5.689, -10.323], [0.039, 1.915, -10.25], [-3.945, 5.327, -10.175], [-1.964, 9.837, -9.175], [2.032, 5.868, -9.062], [-1.972, 2.082, -9.013], [-1.94, 5.847, -8.961], [-5.894, 5.822, -8.887], [-1.928, 7.887, -7.71], [1.95, 7.871, -7.699], [1.974, 3.94, -7.62], [-5.909, 3.845, -7.582], [-1.968, 3.94, -7.524], [0.007, 7.838, -6.271], [-3.946, 3.909, -6.205], [-3.889, 7.859, -6.265], [-0.042, 0.002, -6.241], [0.024, 3.921, -6.214], [-3.921, 1.96, -4.852], [-3.921, 5.881, -4.852], [-3.921, 9.802, -4.852], [0.0, 1.96, -4.852], [0.0, 5.881, -4.852], [1.96, 5.881, -3.465], [-1.96, 1.96, -3.465], [-1.96, 5.881, -3.465], [-1.96, 9.802, -3.465], [-5.881, 5.881, -3.465], [1.96, 7.841, -2.079], [-1.96, 3.921, -2.079], [-1.96, 7.841, -2.079], [-5.881, 3.921, -2.079], [1.96, 3.921, -2.079], [-3.921, 7.841, -0.693], [0.0, 0.0, -0.693], [0.0, 3.921, -0.693], [0.0, 7.841, -0.693], [-3.921, 3.921, -0.693], [-3.921, 9.802, 0.693], [0.0, 1.96, 0.693], [0.0, 5.881, 0.693], [-3.921, 1.96, 0.693], [-3.921, 5.881, 0.693], [-1.96, 5.881, 2.079], [-1.96, 9.802, 2.079], [-5.881, 5.881, 2.079], [1.96, 5.881, 2.079], [-1.96, 1.96, 2.079], [-1.96, 7.841, 3.465], [-5.881, 3.921, 3.465], [1.96, 3.921, 3.465], [1.96, 7.841, 3.465], [-1.96, 3.921, 3.465], [0.0, 3.921, 4.852], [0.0, 7.841, 4.852], [-3.921, 3.921, 4.852], [-3.921, 7.841, 4.852], [0.0, 0.0, 4.852], [0.038, 5.849, 6.278], [-3.862, 1.949, 6.282], [-3.979, 5.863, 6.124], [-3.921, 9.843, 6.214], [0.006, 1.986, 6.315], [-2.065, 5.804, 7.461], [-1.973, 9.76, 7.589], [-5.799, 5.988, 7.655], [2.046, 5.808, 7.713], [-1.924, 2.006, 7.799], [-2.573, 7.732, 8.706], [-5.574, 3.96, 8.883], [1.638, 7.766, 9.046], [-5.121, 7.833, 9.128], [-2.236, 4.043, 9.142], [-3.989, 4.029, 9.744], [-0.618, 7.671, 9.994], [-6.669, 4.215, 10.295], [-0.813, 9.139, 10.724], [2.504, 7.392, 10.726], [-2.171, 2.387, 10.954], [-0.256, 6.338, 10.97], [-0.887, 4.764, 11.116], [-3.892, 11.744, 11.372], [-3.573, 2.038, 11.617], [-4.969, 8.108, 11.601], [1.699, 5.054, 12.412], [-5.417, 6.756, 12.467], [-0.11, 1.185, 12.466], [-1.827, 4.754, 12.471], [-3.392, 10.669, 12.485], [-0.913, 2.943, 12.595], [-4.264, 3.105, 12.611], [1.152, 6.907, 12.606], [-2.975, 8.741, 12.653], [-2.274, 7.093, 12.63], [-4.705, 4.981, 12.721], [0.563, 8.738, 12.767], [0.018, 6.508, 14.12], [0.209, 3.388, 14.129], [2.285, 7.274, 14.153], [-3.653, 5.399, 14.218], [-5.895, 4.623, 14.192], [-4.012, 8.503, 14.224], [-2.049, 2.616, 14.241], [-1.838, 6.004, 14.133], [-1.696, 9.264, 14.276], [-7.674, 3.981, 14.198], [-5.848, 7.884, 14.21], [-3.855, 2.026, 14.325], [-3.411, 10.702, 15.78], [0.494, 8.729, 15.834], [-5.452, 6.795, 15.794], [-1.464, 4.822, 15.754], [-0.248, 1.203, 15.762], [-4.219, 3.178, 15.84], [1.668, 5.102, 15.777], [-2.176, 7.09, 15.747], [-2.844, 8.872, 15.797], [1.123, 6.918, 15.747], [-4.779, 5.011, 15.803], [-0.891, 3.015, 15.772], [-7.715, 3.991, 17.331], [-3.828, 2.032, 17.401], [-5.803, 7.911, 17.384], [-1.813, 5.952, 17.329], [2.236, 7.303, 17.321], [-1.719, 9.253, 17.38], [0.234, 3.381, 17.379], [-3.64, 5.382, 17.377], [-5.908, 4.63, 17.376], [-2.02, 2.657, 17.373], [-3.982, 8.483, 17.369], [-0.011, 6.551, 17.336], [-3.469, 10.667, 18.912], [0.495, 8.768, 18.962], [-5.387, 6.806, 18.953], [-1.448, 4.845, 18.931], [-0.336, 1.191, 18.901], [-4.193, 3.178, 18.944], [1.702, 5.129, 18.981], [-2.178, 7.07, 18.928], [-2.857, 8.849, 18.95], [1.09, 6.954, 18.918], [-4.725, 5.021, 18.968], [-0.888, 3.015, 18.975]]}}], "notes_on_the_results": {"notes": ["at hole barriers under 0.13 eV the Fermi level is inside r²SCAN's own valence band, whose holes may hold the barrier up", "in all of its cells the two crystals have mixed, so the interface isn't abrupt: the barrier there is that of the mixed layer found, and not of the contact's own crystal and face, and the interface energy includes the heat of that reaction, as far as this thin cell and short search let it go", "the search could add or remove atoms at the chemical potentials given, as if from a reservoir, and the interface energy includes what that gained; had the two crystals been their only source, with pure elements left over, the same cells would give −2.20 J/m², or less if those elements reacted in turn"]}, "run_times": ["structure search with the learned potential PET-MAD, 4 runs (182 to 219 atoms): 672 to 995 s each on 16 vCPUs (AMD EPYC, Intel Xeon).", "r²SCAN relaxation in our DFT code, 3 runs (182 to 219 atoms): 426 to 1,268 s each on 16 vCPUs (AMD EPYC, Intel Xeon).", "r²SCAN single point in our DFT code (219 atoms): 393 s on 60 vCPUs (AMD EPYC).", "r²SCAN single point in our DFT code (218 atoms): 218 s on 60 vCPUs (AMD EPYC).", "r²SCAN single point in our DFT code (182 atoms): 388 s on 16 vCPUs (Intel Xeon)."]}